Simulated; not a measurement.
{"material": "amorphous SiO₂/largely crystalline HfO₂ with an oxide layer of 75% Ge and 25% Pr", "family": "dipole layers between amorphous silica and largely crystalline hafnia", "design": {"dopant": "Ge", "codopant": "Pr", "share": 25}, "added_cations_1e14_per_cm2": {"Ge": 5.44, "Pr": 1.81}, "method": "Learned potentials made this structure. NEP89 quenched the two films, and PET-MAD relaxed them, and then, with every mass set to 25 u, melted the middle of the stack at 5000 K, held it at 3200 K for 4.5 ps, cooled it to 1400 K in 9 ps and then to 100 K, and relaxed it. r²SCAN in our DFT code at 500 eV (PAW, Γ point, dipole correction) then relaxed it for up to 12 steps, towards 0.12 eV/Å. Atoms tagged 0 stayed where the potentials put them, and those tagged 2 moved as one body. The undoped stacks' and crystalline oxides' values were calculated beforehand in our DFT code, with the same PAW files. A threshold shift is the vacuum step of a blank, which is the same stack with a layer of HfO₂, less this stack's. The learned potential is poor for open 4f shells, so it melted La in place of Pr, and only the DFT relaxation tells the two apart. There Pr is trivalent, with its 4f electrons held in the core, so their levels are left out of the gap.", "check_against_measurements": "This method missed its check: for six elements, differences between mean shifts were 0.32 V off, where 0.25 was allowed and predicting no change gives 0.44. That supports a large change's direction, and not its size. The other quantities are unchecked. No measured shift was compared for Ge. No measured shift was compared for Pr.", "limits": "There is no silicon channel, gate metal or fixed charge, and the layer was put at the interface by hand. The potentials have no explicit long-range electrostatics. PET-MAD's energies favour large dipoles more than r²SCAN's do, so it probably exaggerates differences between layers. The slab's free faces can set its gap. The melt's height is fixed by an assumed volume for each oxide, which the added thickness mostly repeats.", "note": "This is one small glass. Its step scatters from glass to glass by 0.6 to 1.2 V, depending on the layer, so only the mean of many is a prediction. A state's shares are as our DFT code divides it among the atoms, and another division would give other shares.", "caution": "Some of these results are doubtful; see the notes after them.", "zero_of_the_shifts": "The blank only adds HfO₂ to HfO₂, which should shift nothing, yet its vacuum step lies 0.26 ± 0.05 V from that of the stack with no layer, for an unknown cause. So the zero of these shifts is unsure by about that much, and those from the blank were mostly more negative than the measured ones. This layer's mean shift is negative from the blank and positive from the stack with no layer, so the calculation doesn't show which way it moves a threshold.", "threshold_shift_of_all_cells_V": {"mean": -0.194, "standard_error": 0.071, "cells": 126, "mean_from_the_stack_with_no_layer": 0.079}, "r2SCAN": {"vacuum_step_hafnia_less_silica_eV": -1.55, "slab_gap_eV": 3.936, "highest_filled_state_shares": {"O": 0.94, "Si": 0.03, "Hf": 0.0, "Ge": 0.0, "Pr": 0.02}, "lowest_empty_state_shares": {"O": 0.49, "Si": 0.01, "Hf": 0.37, "Ge": 0.13, "Pr": 0.0}, "threshold_shift_V": 0.133, "largest_force_left_eV_per_angstrom": 1.248, "dopants": {"Ge": {"effective_coordination_number": 4.36, "oxygen_bond_angstrom": 1.8, "share_of_its_oxygens_on_Si": 0.38, "share_of_its_oxygens_on_Hf": 0.5}, "Pr": {"effective_coordination_number": 4.39, "oxygen_bond_angstrom": 2.342, "share_of_its_oxygens_on_Si": 0.4, "share_of_its_oxygens_on_Hf": 0.5}}, "Si_O_Si_bridges": 42, "oxygens_on_one_Si": 12, "O_O_bonds": 0}, "structure_from_the_learned_potentials": {"cell_angstrom": [10.5, 10.5, 29.0], "elements": "O O O O O O Si O O O O O Si Si O O Si O O Si O O Si Si O O O Si O Si Si O O O O O Si O O O Si O O Si Si Si O Si Si Si Si Si O O Si Si O O O O O Si O O Si O O O O O O O Hf O Hf Hf O Hf Hf Hf O Hf O O O O O O O Hf Hf O Hf Hf O O O O Hf O O O Hf O O O O Hf O O O O O Hf O O O Hf Hf Hf O Hf O O O Hf Hf O O O O O O O O O O Hf Hf O O O Hf O O O O Ge O Ge Ge O Ge Pr O O O Ge O Ge O Pr O O O O O", "tags": "11011101000011110100001111110101011001101010001011111001111110011000000121112121222212212121211121221121211211122111211112222122112212222121112211111111111111111111111", "positions_angstrom": [[8.998, 2.234, 11.698], [3.908, 9.704, 12.464], [5.738, 10.232, 6.202], [5.008, 0.707, 15.924], [2.689, 0.516, 14.6], [5.74, 7.465, 13.76], [6.43, 6.566, 7.43], [5.085, 4.348, 10.837], [1.25, 0.537, 7.315], [0.655, 1.933, 5.194], [3.642, 8.702, 6.64], [6.142, 5.999, 8.952], [5.263, 10.435, 11.982], [6.272, 5.338, 10.442], [10.079, 1.246, 8.969], [1.926, 4.716, 16.479], [0.728, 7.141, 7.831], [2.302, 1.795, 9.382], [9.621, 7.134, 5.284], [8.644, 1.46, 8.169], [10.139, 5.967, 7.588], [3.02, 0.403, 5.522], [3.684, 10.253, 15.65], [0.062, 9.203, 13.404], [10.205, 3.924, 10.115], [6.126, 6.694, 11.313], [2.128, 5.346, 10.148], [1.14, 0.827, 14.907], [0.461, 9.756, 5.089], [4.706, 7.37, 14.997], [0.999, 1.764, 8.351], [4.662, 0.843, 10.654], [2.16, 6.698, 7.178], [1.198, 7.523, 9.33], [5.654, 1.155, 13.012], [4.944, 6.432, 6.716], [1.363, 0.512, 5.698], [7.982, 2.527, 9.216], [0.016, 5.831, 11.829], [7.773, 0.113, 7.943], [3.432, 0.585, 9.54], [8.379, 9.39, 5.772], [8.271, 1.65, 14.136], [7.14, 9.61, 6.83], [4.124, 10.233, 6.579], [3.674, 7.267, 7.351], [2.881, 7.541, 11.366], [10.28, 2.947, 6.179], [2.608, 6.895, 9.909], [0.861, 4.669, 11.043], [2.666, 9.112, 11.636], [8.725, 3.314, 10.461], [0.301, 1.687, 13.779], [0.056, 8.493, 7.235], [9.87, 8.713, 5.783], [6.624, 7.701, 12.441], [3.934, 8.796, 15.076], [1.343, 9.43, 12.466], [6.39, 9.269, 11.86], [1.03, 1.557, 16.31], [9.444, 10.202, 12.748], [9.252, 5.818, 6.232], [8.962, 2.128, 6.717], [7.712, 4.557, 10.773], [9.35, 1.326, 12.993], [9.746, 4.379, 5.588], [3.961, 7.389, 8.946], [6.796, 8.162, 7.493], [7.65, 5.815, 6.637], [4.055, 0.388, 8.073], [0.745, 3.134, 7.495], [2.621, 9.841, 10.176], [5.125, 6.864, 22.381], [1.51, 7.122, 20.18], [4.997, 0.66, 18.105], [8.565, 5.897, 18.719], [5.124, 2.98, 23.854], [6.601, 8.876, 19.717], [3.375, 4.276, 23.484], [1.622, 0.779, 18.366], [1.625, 2.981, 23.856], [6.876, 9.527, 23.482], [10.375, 0.497, 22.096], [6.875, 3.026, 21.9], [5.47, 7.117, 16.377], [5.127, 8.232, 23.852], [5.125, 0.173, 23.906], [6.826, 0.714, 19.148], [3.373, 3.026, 21.899], [1.44, 6.001, 17.947], [3.375, 9.527, 23.482], [8.714, 1.898, 20.268], [6.873, 4.276, 23.484], [10.431, 3.373, 19.804], [3.33, 6.809, 18.292], [4.75, 4.544, 16.728], [3.375, 0.498, 22.092], [1.78, 4.42, 19.462], [8.623, 6.863, 22.382], [10.378, 8.277, 21.895], [3.635, 6.188, 14.69], [8.462, 4.339, 19.94], [10.375, 9.524, 23.483], [10.423, 1.97, 18.375], [3.376, 5.749, 22.095], [8.696, 8.161, 16.149], [8.065, 2.754, 17.588], [1.624, 6.862, 22.38], [8.614, 9.531, 19.649], [6.394, 2.859, 15.171], [6.999, 7.21, 18.656], [8.625, 8.232, 23.853], [8.624, 0.173, 23.911], [6.87, 2.849, 19.742], [8.245, 0.38, 16.567], [3.11, 10.176, 17.192], [10.376, 3.024, 21.902], [8.752, 0.748, 18.426], [10.379, 8.505, 19.829], [3.492, 3.295, 19.818], [1.715, 9.658, 19.655], [5.126, 1.613, 22.381], [3.376, 8.276, 21.897], [1.625, 5.422, 23.907], [5.124, 5.422, 23.908], [5.309, 6.124, 18.146], [1.625, 1.613, 22.384], [8.626, 2.982, 23.857], [5.087, 7.292, 20.201], [5.089, 4.524, 19.551], [8.621, 5.422, 23.91], [6.874, 5.749, 22.094], [10.135, 7.265, 18.207], [6.878, 8.277, 21.896], [1.624, 8.231, 23.851], [6.877, 0.501, 22.094], [1.626, 0.172, 23.909], [3.269, 8.239, 19.802], [10.374, 4.276, 23.486], [5.663, 2.565, 18.008], [6.249, 9.384, 17.577], [8.929, 7.012, 20.354], [8.627, 1.614, 22.385], [10.373, 5.749, 22.096], [0.364, 9.838, 14.942], [7.076, 5.05, 17.449], [1.611, 3.612, 11.957], [9.535, 6.276, 13.218], [8.158, 7.283, 12.735], [10.377, 8.459, 16.645], [6.448, 3.507, 16.783], [1.281, 7.499, 16.442], [3.431, 4.65, 15.525], [3.774, 3.155, 12.175], [5.05, 1.954, 20.345], [3.28, 1.904, 18.349], [4.68, 9.731, 19.57], [7.405, 9.378, 16.24], [10.185, 4.742, 18.027], [6.574, 1.158, 14.586], [10.417, 7.682, 13.816], [9.908, 3.421, 15.994], [10.461, 9.827, 17.831], [9.435, 5.036, 14.419], [1.568, 1.915, 20.251], [3.46, 3.407, 14.374], [6.807, 9.86, 14.664]]}, "structure_after_r2SCAN": {"cell_angstrom": [10.5, 10.5, 29.0], "elements": "O O O O O O Si O O O O O Si Si O O Si O O Si O O Si Si O O O Si O Si Si O O O O O Si O O O Si O O Si Si Si O Si Si Si Si Si O O Si Si O O O O O Si O O Si O O O O O O O Hf O Hf Hf O Hf Hf Hf O Hf O O O O O O O Hf Hf O Hf Hf O O O O Hf O O O Hf O O O O Hf O O O O O Hf O O O Hf Hf Hf O Hf O O O Hf Hf O O O O O O O O O O Hf Hf O O O Hf O O O O Ge O Ge Ge O Ge Pr O O O Ge O Ge O Pr O O O O O", "tags": "11011101000011110100001111110101011001101010001011111001111110011000000121112121222212212121211121221121211211122111211112222122112212222121112211111111111111111111111", "positions_angstrom": [[8.931, 2.48, 11.598], [3.988, 9.929, 12.38], [5.738, 10.232, 6.202], [4.942, 1.417, 15.804], [2.642, 1.109, 14.45], [5.67, 7.984, 13.436], [6.43, 6.566, 7.43], [5.082, 4.758, 11.081], [1.25, 0.537, 7.315], [0.655, 1.933, 5.194], [3.642, 8.702, 6.64], [6.142, 5.999, 8.952], [5.264, 10.8, 11.908], [6.302, 5.589, 10.496], [10.077, 1.254, 8.977], [1.975, 5.488, 16.448], [0.728, 7.141, 7.831], [2.296, 1.899, 9.338], [9.621, 7.134, 5.284], [8.644, 1.46, 8.169], [10.139, 5.967, 7.588], [3.02, 0.403, 5.522], [3.644, 10.932, 15.567], [0.105, 9.601, 13.311], [10.178, 4.146, 10.046], [6.329, 7.082, 11.119], [2.148, 5.472, 10.2], [1.076, 1.352, 14.77], [0.461, 9.756, 5.089], [4.832, 8.14, 14.784], [0.999, 1.764, 8.351], [4.623, 1.148, 10.59], [2.16, 6.698, 7.178], [1.201, 7.594, 9.31], [5.53, 1.553, 12.94], [4.944, 6.432, 6.716], [1.363, 0.512, 5.698], [8.007, 2.633, 9.136], [0.022, 6.076, 11.771], [7.773, 0.113, 7.943], [3.44, 0.733, 9.503], [8.379, 9.39, 5.772], [8.151, 1.955, 14.026], [7.14, 9.61, 6.83], [4.124, 10.233, 6.579], [3.674, 7.267, 7.351], [2.842, 7.735, 11.376], [10.28, 2.947, 6.179], [2.61, 7.014, 9.934], [0.821, 4.84, 11.027], [2.714, 9.323, 11.612], [8.7, 3.512, 10.352], [0.175, 2.138, 13.681], [0.056, 8.493, 7.235], [9.87, 8.713, 5.783], [6.703, 8.171, 12.217], [3.962, 9.484, 15.03], [1.424, 9.812, 12.429], [6.47, 9.734, 11.654], [1.015, 2.143, 16.141], [9.468, 10.551, 12.656], [9.252, 5.818, 6.232], [8.962, 2.128, 6.717], [7.697, 4.734, 10.723], [9.257, 1.658, 12.927], [9.746, 4.379, 5.588], [3.961, 7.389, 8.946], [6.796, 8.162, 7.493], [7.65, 5.815, 6.637], [4.055, 0.388, 8.073], [0.745, 3.134, 7.495], [2.674, 9.966, 10.126], [5.066, 7.773, 22.183], [1.518, 7.989, 19.946], [4.977, 1.513, 17.986], [8.551, 6.745, 18.494], [5.065, 3.889, 23.656], [6.523, 9.73, 19.548], [3.315, 5.185, 23.286], [1.586, 1.586, 18.196], [1.566, 3.889, 23.658], [6.817, 10.436, 23.284], [10.316, 1.406, 21.898], [6.815, 3.935, 21.702], [5.95, 8.084, 16.02], [5.068, 9.141, 23.654], [5.065, 1.081, 23.708], [6.799, 1.552, 18.972], [3.314, 3.934, 21.701], [1.453, 6.885, 17.872], [3.316, 10.435, 23.284], [8.668, 2.754, 20.029], [6.813, 5.185, 23.286], [10.355, 4.186, 19.589], [3.402, 7.673, 18.039], [4.871, 5.419, 16.476], [3.316, 1.407, 21.894], [1.742, 5.286, 19.351], [8.564, 7.771, 22.184], [10.319, 9.186, 21.698], [3.672, 7.023, 14.753], [8.4, 5.172, 19.699], [10.316, 10.433, 23.285], [10.402, 2.78, 18.169], [3.317, 6.658, 21.897], [8.606, 8.71, 16.097], [8.243, 3.416, 16.976], [1.565, 7.771, 22.182], [8.537, 10.363, 19.419], [6.281, 3.422, 14.927], [6.946, 7.981, 18.49], [8.566, 9.14, 23.655], [8.565, 1.082, 23.713], [6.819, 3.705, 19.576], [7.848, 0.739, 16.503], [3.053, 10.91, 17.102], [10.317, 3.933, 21.704], [8.663, 1.537, 18.064], [10.292, 9.381, 19.64], [3.397, 4.142, 19.626], [1.624, 10.513, 19.498], [5.067, 2.522, 22.183], [3.317, 9.184, 21.699], [1.565, 6.331, 23.709], [5.065, 6.331, 23.711], [5.323, 6.874, 17.941], [1.566, 2.521, 22.186], [8.567, 3.89, 23.659], [5.033, 8.176, 20.034], [5.03, 5.379, 19.311], [8.562, 6.331, 23.712], [6.814, 6.657, 21.896], [10.13, 8.083, 18.092], [6.819, 9.186, 21.698], [1.565, 9.14, 23.653], [6.818, 1.409, 21.896], [1.567, 1.08, 23.711], [3.263, 9.146, 19.58], [10.315, 5.185, 23.288], [5.788, 3.383, 17.756], [5.909, 10.069, 17.581], [8.863, 7.864, 20.164], [8.568, 2.522, 22.187], [10.313, 6.657, 21.898], [0.339, 10.334, 14.846], [7.121, 5.749, 17.282], [1.519, 3.746, 11.94], [9.545, 6.721, 13.079], [8.223, 7.796, 12.625], [10.271, 9.204, 16.479], [6.637, 4.198, 16.458], [1.219, 8.262, 16.329], [3.442, 5.433, 15.438], [3.736, 3.449, 12.243], [5.005, 2.852, 20.133], [3.249, 2.753, 18.146], [4.606, 10.687, 19.567], [7.001, 9.615, 16.164], [10.201, 5.566, 17.876], [6.485, 1.614, 14.549], [10.48, 8.078, 13.718], [10.252, 4.21, 15.877], [10.374, 10.625, 17.621], [9.342, 5.559, 14.322], [1.544, 2.789, 20.058], [3.286, 4.193, 14.31], [6.574, 10.297, 14.576]]}, "notes_on_the_results": {"known_limit": "Where our DFT code holds a lanthanide's 4f shell in the core, it uses pslibrary's PAW files with an added f projector. That projector was set by agreement with VASP, so a repeat in VASP isn't wholly independent. "}, "run_times": ["melt and quench of 2 cells with the learned potential PET-MAD, 64 runs (167 atoms): 2,354 to 7,652 s each on 4 vCPUs (AMD EPYC, Intel Xeon).", "r²SCAN relaxation in our DFT code, 128 runs (167 atoms): 115 to 1,089 s each on 16 vCPUs (AMD EPYC, Intel Xeon).", "HSE06 single point in our DFT code, 4 runs (167 atoms): 449 to 905 s each on 16 vCPUs (AMD EPYC, Intel Xeon)."]}